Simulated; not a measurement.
{"formula": "PtSeS", "space_group": "P3m1", "property": "core-level binding energy in X-ray photoemission", "of": {"line": "S 2p3/2"}, "method": {"name": "HSE06 without the valence electrons' spin–orbit coupling, with a core electron taken out of one atom in a supercell of 54 atoms, and the valence electrons relaxed (ΔSCF)", "program": "dft", "known_error": "In our tests without moments, this calculation in HSE06 missed 25 measured lines of B to Ti by 0.45 eV on average, mostly on the low side."}, "notes": ["The hole leaves the supercell charged. The DFT code adds 0.11 eV for its periodic images, with the electrons' permittivity of 13.7 to 21.4 that it gives in r²SCAN.", "Counted from the valence band's top, an energy tells as much of that top as of the atom's charge, and a spectrum that is counted from the Fermi level would lie higher.", "The energies are the calculation's own, with no measured line to set their scale. In the supercell, the DFT code's search for a lower state of the electrons was off. Satellites, vibrations and surfaces are left out."], "caution": "The crystal's structure or ground state is in some doubt; see the notes after the results.", "structure": {"cell": {"a": 3.641, "c": 5.179}, "sites": [["Pt", "1a", 0, 0, 0], ["Se", "1b", "1/3", "2/3", 0.256], ["S", "1c", "2/3", "1/3", 0.7678]], "relaxed_in": "r²SCAN+rVV10", "starting_structure": "a calculated one from the Materials Project"}, "values": {"binding_energy_from_the_valence_band_top_eV": 161.55, "counted_from": "the valence band's top"}, "ground_state": {"method": "r²SCAN+rVV10", "program": "dft", "energy_above_hull_meV_per_atom": 11, "magnetic_order": "none"}, "notes_on_the_results": {"notes": ["The same calculation in plain r²SCAN gives 163.64 eV. Part of that difference is the core's own, and alike in all of the element's crystals.", "The remaining notes are on the crystal's structure and ground state.", "In r²SCAN+rVV10, a gap as narrow as this crystal's is often half the real one, or less."]}, "run_times": {"this_property": ["HSE06 single point (3 atoms, 144 k-points): 9 s on 16 vCPUs (AMD EPYC).", "r²SCAN DFPT permittivity and Born charges with their ground state (3 atoms, 700 k-points, further k-points of its own for the field's response): 45 s on 4 vCPUs (AMD EPYC).", "pydefect, image-charge correction: 2 s on 4 vCPUs (AMD EPYC).", "HSE06 ΔSCF core-level binding energy from a ground state and a spin-polarised core-hole run (54 atoms, 2×2×2 k-mesh): 42 min on 32 vCPUs (AMD EPYC).", "r²SCAN+rVV10 single point (3 atoms, 144 k-points): 5 s on 4 vCPUs (AMD EPYC).", "r²SCAN single point (3 atoms, 144 k-points): 5 s on 4 vCPUs (AMD EPYC).", "r²SCAN ΔSCF core-level binding energy from a ground state and a spin-polarised core-hole run (54 atoms, 2×2×2 k-mesh): 79 s on 16 vCPUs (AMD EPYC).", "Together these used 23 vCPU-hours."]}}